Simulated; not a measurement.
{"formula": "MgGa3Al", "space_group": "Cmce", "property": "optical response and colour of a metal", "method": {"name": "r²SCAN", "program": "dft", "known_error": "In our tests on 21 metals, its reflectance near 633 nm missed the measured one by 4 percentage points in the median, but by 19 to 28 in copper, TiN and AuAl₂, and in an earlier test by 38 in VN."}, "notes": ["The spectrum is that of independent particles, without local fields or spin–orbit coupling. The free electrons' damping isn't calculated, but taken as 0.1 eV. The transitions between bands are smeared by 0.1 eV, and their lifetimes, which would smooth peaks and dips, are left out.", "A reflectance is a flat surface's at normal incidence, and the colour is that of its mirror reflection in daylight. They and ε are means over polarisations. The film is free-standing and has that mean ε, and the sunlight is AM1.5G. The sphere is far smaller than the wavelength, and a value for a range is a mean over photon energy.", "The lowest plasmon is taken as the first energy at which ε₁ rises through zero with an ε₂ under 2, or under 5 if that zero is sharp. The strongest peak of energy loss can lie far higher. Over 8 eV ε₁ often grazes zero, so the plasmon can be many eV wide, and another zero could have counted. Its energy hasn't been tested against measurement."], "values": {"unscreened_plasma_energy_of_free_electrons_eV": 5.47, "least_unscreened_plasma_energy_over_polarisations_eV": 5.4, "polarisation_of_plasmon_and_onset": "none, as they are those of the mean ε", "lowest_plasmon_eV": 13.82, "interband_onset_eV": null, "reflectance_percent": {"450 nm": 84, "550 nm": 82, "633 nm": 82, "650 nm": 82}, "permittivity_at_633_nm": {"ε1": -38, "ε2": 38}, "interband_ε2": {"0.5 eV": 186, "0.75 eV": 138, "1 eV": 106, "1.25 eV": 89, "1.5 eV": 61, "2 eV": 36, "3 eV": 11, "5 eV": 2.2}, "plasmonic_quality_−ε1/ε2_at_633_nm": 1.0, "colour_CIELAB": {"L*": 93, "a*": 0, "b*": -1, "C*": 1}, "sunlight_absorbed_by_an_opaque_piece_percent": 18, "daylight_through_a_10_nm_film_percent": 8, "width_of_hyperbolic_range_eV": 0.0, "absorption_of_a_small_sphere_in_water_um2_per_um3": {"400 to 700 nm": 4.8, "700 to 1350 nm": 1.5}, "mean_interband_ε2_from_800_to_2500_nm": 111}, "structure": {"cell": {"a": 9.258, "b": 10.587, "c": 7.476}, "sites": [["Mg", "8f", 0, 0.2264, 0.1011], ["Ga", "8f", 0, 0.0373, 0.8356], ["Ga", "16g", 0.1666, 0.1071, 0.3926], ["Al", "8e", 0.25, 0.3612, 0.25]], "relaxed_in": "r²SCAN", "starting_structure": "a calculated one from the Alexandria database"}, "ground_state": {"method": "r²SCAN", "program": "dft", "energy_above_hull_meV_per_atom": 112, "magnetic_order": "none"}, "notes_on_the_results": {"notes": ["The free electrons' plasma energy is 5.47 eV (5.6 along a, 5.5 along b and 5.4 along c). With the transitions between bands, the lowest plasmon lies at 13.82 eV, where the mean ε₁ rises through zero and ε₂, with the free electrons' part, is 0.08.", "The mean ε₂ of the transitions between bands is already over 1 at 0.3 eV, the lowest energy that is looked at, so no onset is given. A clear window, in which it stays under 1 just above the plasmon, is looked for only where the plasmon lies under 5 eV.", "At 633 nm, depending on the polarisation, it reflects 80% along a, 84% along b and 81% along c, a contrast of 4 points.", "The absorption of a small sphere of it in water has no strong, clear peak between 0.5 and 5 eV, but rises to 47 μm² per μm³ by 5 eV. The sphere's plasmon needs ε₁ near −3.5 and a small ε₂."]}, "run_times": {"this_property": ["r²SCAN single point with independent-particle optics (20 atoms, 160 k-points, 80-point k-mesh for the optics, 213 bands, k·p interpolation between the k-points): 51 s on 16 vCPUs (AMD EPYC)."]}}